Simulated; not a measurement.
{"formula": "BaCaMgAsP", "space_group": "Cmc2_1", "property": "point defect", "of": {"defect": "O on P's site"}, "method": {"name": "HSE06 supercell at one k-point, with the atoms held where r²SCAN+rVV10 left them after a search in PBEsol, and corrected for its size", "program": "VASP 6.6.1, with our DFT code for the band gap and the permittivities, and pydefect 0.10.1 for the correction"}, "notes": ["Charges from +1 to −1 were calculated, in a supercell of 50 atoms whose images lie 11.3 Å apart. There, at one mean-value k-point, away from Γ, VASP relaxed twelve defect structures with PBEsol, and then, with r²SCAN+rVV10, the best at each charge that the defect held. A relaxation stops, often at its first step in the second functional, once it is predicted to gain under 4 meV more in the first or 8 meV in the second, and that gain is counted. One that runs out of steps may have up to 50 meV left. The size correction (after Kumagai and Oba) uses a static permittivity of 14.7 to 17.4 by axis.", "Only the nearest neighbours are listed, so longer bonds may be left out."], "caution": "The crystal's structure or ground state is in some doubt; see the notes after the results.", "values": {"host_band_gap_eV": 1.31, "stable_charges": [1, 0], "transition_levels": [{"charges": "+1/0", "above_valence_band_eV": 1.24, "below_conduction_band_eV": 0.08}]}, "structure": {"cell": {"a": 4.394, "b": 17.381, "c": 7.118}, "sites": [["Ba", "4a", 0, 0.2018, 0], ["Ca", "4a", 0, 0.0287, 0.309], ["Mg", "4a", 0, 0.4066, 0.1412], ["As", "4a", 0, 0.4443, 0.5171], ["P", "4a", 0, 0.1613, 0.5511]], "relaxed_in": "r²SCAN+rVV10", "starting_structure": "a calculated one from the Open Quantum Materials Database"}, "ground_state": {"method": "r²SCAN+rVV10", "program": "our DFT code", "energy_above_hull_meV_per_atom": 4, "magnetic_order": "none"}, "notes_on_the_results": {"notes": ["VASP then ran HSE06 on two of the defect's structures and on the perfect cell, with the atoms held. Those are the states that were stable in r²SCAN or might become so, and the hybrid hasn't tested any other charge. The valence-band top is the perfect cell's highest level, moved by r²SCAN's step from its k-point to the true top, and the gap of 1.3 eV is HSE06's by our DFT code.", "As the Fermi level rises through the gap, the defect's charge goes from +1 to 0. (+1/0) lies 1.24 eV above the valence-band top and 0.08 eV below the conduction-band bottom. No negative state was found to be stable in the gap.", "Counting from the valence-band top, the study from r²SCAN+rVV10's energies, in the same gap, has (+1/0) at 1.18 eV.", "At a charge of +1, it has 2 Mg at 2.05 Å, 2 Ca at 2.34 to 2.73 Å and 1 Ba at 3.22 Å, where P had 2 Mg at 2.57 Å, 1 Ca at 2.88 Å and 3 Ba at 3.26 Å (of which 2 Ba are now 4.21 Å away), and lies 1.1 Å off the site. At a charge of 0, with one unpaired electron and 69% of the atoms' spin on three Ba and one O, it has 2 Mg at 2.01 to 2.04 Å, 2 Ca at 2.30 to 2.41 Å and 1 Ba at 3.18 Å, where P had 2 Mg at 2.57 Å, 1 Ca at 2.88 Å and 3 Ba at 3.26 Å (of which 2 Ba are now 4.40 to 4.51 Å away), and lies 1.4 Å off the site.", "The remaining notes are on the crystal's structure and ground state.", "At its size, the gap in r²SCAN+rVV10 is typically 20 to 40% too narrow, by our tests, and can be under half the real one."], "on_the_method": {"known_error": "Twenty donors' levels were 0.13 eV from measured ones on average, but the eight deeper than 0.1 eV were 0.3 off and the worst 1.2."}}, "run_times": {"this_property": ["Our DFT code, r²SCAN single point, 2 runs (10 atoms): 15 s (40 k-points) and 27 s (162 k-points) on 4 vCPUs (AMD EPYC).", "Our DFT code, r²SCAN single point with band energies, 2 runs (10 atoms, 40 k-points): 12 s (bands at 8 k-points) and 29 s (bands at 63 k-points) on 4 vCPUs (AMD EPYC).", "Our DFT code, HSE06 single point with band energies (10 atoms, 48 k-points, bands at 2 k-points): 2.2 min on 16 vCPUs (Intel Xeon).", "Our DFT code, r²SCAN single point with band energies (10 atoms, 80 k-points, bands at 4 k-points): 15 s on 4 vCPUs (Intel Xeon).", "Our DFT code, r²SCAN DFPT Γ-point phonons, permittivity and Born charges with their ground state (10 atoms, 120 k-points, further k-points of its own for the field's response): 2.9 min on 16 vCPUs (Intel Xeon).", "pydefect, finite-size charge corrections, 12 runs: 2 to 3 s each on 4 vCPUs, summing to 33 s.", "Its runs, timed or not, include those on the perfect crystal, and the semilocal search for the defect's structures."]}}